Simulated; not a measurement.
{"formula": "Cd12Ge17B8O58", "space_group": "P-4", "property": "relaxed structure and ground state", "method": {"name": "rVV10", "program": "VASP 6.6.1", "in_general": "The crystal is relaxed with density functional theory in VASP, a plane-wave PAW code, using rVV10, a nonlocal van der Waals functional, with spin. DFT starts from a learned potential's guess (PET-MAD or PET-OMat) where that lies near the starting structure, and from the starting structure too where the guess goes far. A few collinear magnetic orders are tried wherever a moment survives, and the relaxation keeps the starting symmetry unless such an order lowers it. All this is at 0 K, for perfectly ordered crystals, without zero-point energy, spin–orbit coupling or a Hubbard U. VASP gives the energies, forces and stresses, and our own optimiser moves the atoms and the cell, with the stress corrected for the finite cutoff."}, "values": {"volume_Å3_per_atom": 11.59, "density_g_per_cm3": 5.43, "formation_energy_eV_per_atom": -1.791, "band_gap_eV": 1.58, "least_direct_gap_eV": 1.76, "magnetic_order": "none"}, "structure": {"cell": {"a": 15.182, "c": 4.776}, "sites": [["Cd", "4h", 0.0102, 0.3261, 0.4857], ["Cd", "4h", 0.1068, 0.8541, 0.4905], ["Cd", "4h", 0.2464, 0.6394, 0.4978], ["Ge", "1a", 0, 0, 0], ["Ge", "4h", 0.1039, 0.5145, 1.0009], ["Ge", "4h", 0.1911, 0.2828, 0.0007], ["Ge", "4h", 0.2169, 0.4234, 0.4988], ["Ge", "4h", 0.3558, 0.4633, 0.9935], ["B", "4h", 0.0269, 0.1853, 0.9615], ["B", "4h", 0.1179, 0.7086, 0.9746], ["O", "2g", 0, 0.5, 0.187], ["O", "4h", 0.022, 0.0956, 0.7967], ["O", "4h", 0.0343, 0.179, 0.254], ["O", "4h", 0.0509, 0.7673, 0.8488], ["O", "4h", 0.1005, 0.6193, 0.8294], ["O", "4h", 0.1057, 0.228, 0.8116], ["O", "4h", 0.1113, 0.4329, 0.7302], ["O", "4h", 0.1214, 0.7071, 0.2715], ["O", "4h", 0.1418, 0.3503, 0.2659], ["O", "4h", 0.1873, 0.5215, 0.2669], ["O", "4h", 0.2045, 0.738, 0.8337], ["O", "4h", 0.2578, 0.3294, 0.7294], ["O", "4h", 0.2808, 0.5052, 0.7297], ["O", "4h", 0.3138, 0.3931, 0.2637], ["O", "4h", 0.4001, 0.5583, 0.1737]], "relaxed_in": "rVV10", "starting_structure": "a measured one from the Crystallography Open Database", "before_relaxation": {"space_group": "P-4", "cell": {"a": 14.928, "c": 4.697}, "sites": [["Cd", "4h", 0.0108, 0.3253, 0.4838], ["Cd", "4h", 0.1064, 0.8537, 0.4898], ["Cd", "4h", 0.2461, 0.6383, 0.4972], ["Ge", "1a", 0, 0, 0], ["Ge", "4h", 0.1045, 0.5136, 0.9999], ["Ge", "4h", 0.192, 0.2827, 0.0009], ["Ge", "4h", 0.2168, 0.4223, 0.4981], ["Ge", "4h", 0.3553, 0.4624, 0.9927], ["B", "4h", 0.0276, 0.1849, 0.9626], ["B", "4h", 0.118, 0.7074, 0.9736], ["O", "2g", 0, 0.5, 0.1767], ["O", "4h", 0.0213, 0.0948, 0.7983], ["O", "4h", 0.0342, 0.1784, 0.2575], ["O", "4h", 0.0495, 0.7655, 0.8474], ["O", "4h", 0.1024, 0.6172, 0.8295], ["O", "4h", 0.1074, 0.2267, 0.8151], ["O", "4h", 0.1132, 0.4326, 0.7297], ["O", "4h", 0.1213, 0.706, 0.2741], ["O", "4h", 0.1432, 0.3491, 0.2665], ["O", "4h", 0.1862, 0.5193, 0.2697], ["O", "4h", 0.2052, 0.7373, 0.8346], ["O", "4h", 0.257, 0.3288, 0.7271], ["O", "4h", 0.2814, 0.5031, 0.7265], ["O", "4h", 0.3128, 0.394, 0.2634], ["O", "4h", 0.3988, 0.5584, 0.1622]]}}, "measured": ["The calculation began from the structure of COD 4326212 (Xu et al., Inorganic Chemistry, 2011, doi:10.1021/ic2008254)."], "notes_on_the_results": {"notes": ["Relaxed Cd₁₂Ge₁₇B₈O₅₈: space group P-4, 95 atoms in the primitive cell, 11.59 Å³ per atom, 5.43 g/cm³", "Neighbours: Cd1 and Cd3 have 7 O at 2.28 to 2.74 Å [1 more O at 3.00 to 3.06 Å]. Cd2 has 8 O at 2.32 to 2.83 Å. Ge1, Ge2 and Ge3 have 4 O at 1.78 to 1.82 Å [GeO₄ tetrahedron, angles 103 to 121°]. Ge4 has 6 O at 1.91 to 1.95 Å [GeO₆ octahedron, angles 83 to 96°]. Ge5 has 4 O (1 at 1.79 and 3 at 1.81 Å) [GeO₄ tetrahedron, angles 105 to 119°]. B1 and B2 have 4 O at 1.40 to 1.58 Å. O1 and O15 have 2 Ge at 1.81 to 1.82 Å (122 to 124° apart). O2, O5 and O6 have 1 B at 1.54 to 1.58 Å, 1 Ge at 1.78 to 1.79 Å (B–O–Ge 116 to 125°) and 2 Cd at 2.33 to 2.74 Å. O3 and O8 have 1 B at 1.40 to 1.42 Å and 3 Cd at 2.30 to 2.52 Å. O4 has 2 B at 1.48 Å (134° apart) and 2 Cd at 2.32 and 2.42 Å. O7, O9, O10, O12 and O13 have 2 Ge at 1.79 to 1.95 Å (119 to 122° apart) and 1 Cd at 2.28 to 2.52 Å. O11 has 1 B at 1.54 Å, 1 Ge at 1.79 Å (B–O–Ge 123°) and 2 Cd at 2.28 and 2.83 Å. O14 has 2 Ge at 1.79 and 1.91 Å (124° apart) and 1 Cd at 2.60 Å. The shortest Cd–B distance is 3.06 Å, Ge–Ge 3.18 Å, Cd–Cd 3.26 Å and Cd–Ge 3.31 Å.", "Formation energy: −1.791 eV per atom, from hcp Cd (space group P6_3/mmc), Ge (space group Fd-3m), α-rhombohedral B (space group R-3m) and O₂ molecules.", "Magnetism: no moments survive from a start with parallel spins.", "Band gap (rVV10): 1.58 eV, indirect, from Z to Γ. The least direct gap is 1.76 eV, at Γ."]}, "run_times": {"this_calculation": ["The learned potential PET-MAD, first guess at the structure, which DFT may not use (95 atoms): 30 s on 4 vCPUs (Intel Xeon).", "VASP, rVV10 single point, 2 runs (95 atoms): 25 min (4 k-points, spin-polarised, light settings) and 73 min (20 k-points) on 32 vCPUs.", "The learned potential PET-OMat, finite-difference Hessian to precondition DFT's relaxation (95 atoms): 35 s on 4 vCPUs (Intel Xeon).", "VASP, rVV10 relaxation (95 atoms, 4 k-points, 20 steps): 6.1 h on 32 vCPUs (Intel Xeon).", "VASP, rVV10 single point with band energies (95 atoms, 12 k-points, bands at 81 k-points): 4.7 h on 32 vCPUs (Intel Xeon).", "Together these used 395 vCPU-hours."]}}